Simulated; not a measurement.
{"formula": "V2O5", "space_group": "C2/m", "property": "Seebeck coefficient against doping and temperature", "of": {"carriers": "electrons"}, "method": {"name": "Boltzmann equation at a constant relaxation time, on HSE06's bands with spin–orbit coupling, as our own script fitted them to its levels and r²SCAN's", "program": "The DFT code and BoltzTraP2 26.3.1", "known_error": "In our only tests with gaps over 1 eV in r²SCAN, on three oxides and TiCoSb, whose gaps reach 2.2 eV, it fell short of all 14 measured coefficients, typically by a third. Our checks add no k-points between the lines that a note describes, so a value can occasionally be off by several times what they show, above all where many bands cross near an edge, as in a supercell."}, "notes": ["Each mass is that of one parabolic band with as many electrons and the same conductivity or Seebeck coefficient.", "While one sign of carrier conducts, the coefficient depends on how the relaxation time changes with energy, and not on its length. The second set of values has scattering in proportion to the density of states, which in doped crystals missed measurements by more, nearly always falling short, and sometimes had the wrong sign.", "The highest power factor is sought among the dopings of 10¹⁷ to 10²¹ per cm³ that give the coefficient the carriers' own sign, and leave the Fermi level within 0.5 eV of the gap.", "Doping only moves the Fermi level in the static crystal's bands, which is crude at 10²¹ per cm³. Phonon drag and polarons are left out, and whether the crystal can be so doped or so heated isn't calculated.", "The remaining notes are on the crystal's structure and ground state.", "The gap in r²SCAN is typically 20 to 30% too narrow, by our tests."], "caution": "Some of these results are doubtful; see the notes after them.", "values": {"net_doping_per_cm3": [1e+18, 1e+19, 1e+20, 1e+21], "seebeck_coefficient_microvolt_per_K": {"300 K": [-626, -428, -231, -51], "600 K": [-681, -483, -284, -83], "900 K": [-709, -510, -311, -110]}, "seebeck_coefficient_with_scattering_by_density_of_states_microvolt_per_K": {"300 K": [-620, -421, -227, -84], "600 K": [-701, -503, -306, -109], "900 K": [-726, -528, -329, -116]}, "seebeck_coefficient_by_axis_microvolt_per_K": {"best conducting": {"300 K": [-632, -433, -237, -54], "600 K": [-686, -488, -289, -86], "900 K": [-713, -514, -315, -112]}, "second": {"300 K": [-580, -381, -179, 60], "600 K": [-608, -410, -207, 32], "900 K": [-628, -430, -228, -11]}, "third": {"300 K": [null, null, null, null], "600 K": [null, null, null, null], "900 K": [null, null, null, null]}}, "conductivity_over_relaxation_time_1e18_per_ohm_m_s": {"300 K": [0.015, 0.15, 1.4, 12], "600 K": [0.013, 0.13, 1.3, 12], "900 K": [0.012, 0.12, 1.2, 11]}, "conductivity_over_relaxation_time_by_axis_1e18_per_ohm_m_s": {"best conducting": {"300 K": [0.039, 0.39, 3.8, 35], "600 K": [0.036, 0.36, 3.6, 34], "900 K": [0.035, 0.35, 3.4, 32]}, "second": {"300 K": [0.0048, 0.047, 0.43, 0.94], "600 K": [0.0026, 0.026, 0.24, 0.78], "900 K": [0.0017, 0.017, 0.16, 0.66]}, "third": {"300 K": [null, null, null, null], "600 K": [null, null, null, null], "900 K": [null, null, null, null]}}, "fermi_level_above_the_conduction_band_bottom_eV": {"300 K": [-0.14, -0.08, -0.01, 0.11], "600 K": [-0.31, -0.19, -0.07, 0.12], "900 K": [-0.5, -0.32, -0.14, 0.11]}, "conductivity_mass_in_electron_masses": {"300 K": [1.9, 1.9, 2.0, 2.4], "600 K": [2.2, 2.2, 2.2, 2.4], "900 K": [2.3, 2.3, 2.3, 2.6]}, "seebeck_mass_in_electron_masses": {"300 K": [2.8, 2.8, 2.7, 1.7], "600 K": [2.1, 2.1, 2.1, 1.5], "900 K": [1.8, 1.8, 1.7, 1.3]}, "highest_power_factor_over_relaxation_time_1e10_W_per_m_K2_s": {"300 K": 8.3, "600 K": 13, "900 K": 17}, "doping_at_that_power_factor_per_cm3": {"300 K": 2e+20, "600 K": 3e+20, "900 K": 4e+20}, "seebeck_coefficient_at_that_power_factor_microvolt_per_K": {"300 K": -170, "600 K": -181, "900 K": -184}, "gap_of_these_bands_eV": 2.85}, "structure": {"cell": {"a": 15.451, "b": 3.565, "c": 10.154, "beta": 110.54}, "sites": [["V", "4i", 0.1171, 0, 0.1145], ["V", "4i", 0.2907, 0, 0.414], ["V", "4i", 0.3398, 0, 0.1114], ["O", "2a", 0, 0, 0], ["O", "4i", 0.1123, 0, 0.2672], ["O", "4i", 0.1825, 0, 0.9438], ["O", "4i", 0.2439, 0, 0.5744], ["O", "4i", 0.2672, 0, 0.2235], ["O", "4i", 0.3637, 0, 0.9258], ["O", "4i", 0.3978, 0, 0.4792], ["O", "4i", 0.4404, 0, 0.2202]], "relaxed_in": "r²SCAN", "starting_structure": "a calculated one from the Materials Project"}, "ground_state": {"method": "r²SCAN", "program": "dft", "energy_above_hull_meV_per_atom": 35, "magnetic_order": "none"}, "notes_on_the_results": {"notes": ["The bands are r²SCAN's, corrected by a fit to HSE06's own levels at 39 k-points. Near the edges the fit misses a point that is left out of it by about 6 meV, on average.", "The bands have a gap of 2.85 eV, against a gap of 1.78 eV in r²SCAN with spin–orbit coupling.", "Within 0.3 eV of their bottom, the conduction bands have minima at the zone-boundary point k = (1, 0, 0) (one valley). Here k is in the reciprocal axes of the conventional cell. Valleys with a barrier of under 15 meV between them count as one. Where two bands cross, the interpolation can make the crossing look like a valley.", "The sums count the calculated bands' states within 1.2 eV of the band edges, with BoltzTraP2's limit on the Fermi function's argument (fd._FD_XMAX) set to 60. For the second set, our script finds the mean squared velocity at each energy in bins of 0.005 meV, on up to eight randomly shifted k-meshes.", "BoltzTraP2 interpolated the bands from 1,759 k-points that symmetry leaves distinct, and misses further points near the edges by about 1 meV. The crystal's lattice planes lie up to 9.5 Å apart, so each k-point near a band edge was put on a line of 16 across the zone, at right angles to those planes. As a check, the sums were repeated with lines of half as many, and with a Fourier series that is smoother from one line to the next, each time with other random shifts. That changes the given tables of Seebeck coefficients and conductivities by 5% or less, with a coefficient's size taken as at least 86 μV/K and at most 500. Any that it changes by over 5%, or doesn't give, is null, as is an axis's coefficient wherever its conductivity is. So is any mass or power factor that rests on one, or itself changes by over 10%, or whose best doping isn't settled. The values along an axis are null wherever it conducts under 2% as well as the best, since the fit's errors of a few meV can exceed the bands' own dispersion along it.", "The values without an axis are for grains of all orientations side by side. In so low a symmetry the axes are the conductivity's principal ones, which are found anew at each doping and temperature. It can conduct under 5% as well along the second and along the third as it does at best, so the coefficient there is of little use.", "The remaining notes are on the crystal's structure and ground state.", "The crystal lies 35 meV per atom above another structure of this formula, one from our own calculations in space group P4/n.", "Another structure of this formula, a measured one (COD 2020756) in space group Pmmn, lies 23 meV per atom below the crystal."]}, "run_times": {"this_property": ["r²SCAN+SOC single point with band energies, 5 runs (21 atoms, 60 k-points): from 15 s (bands at 9 k-points) to 50 s (bands at 88 k-points) on 16 vCPUs (AMD EPYC), summing to 2.7 min.", "Gaussian-process model of a hybrid's correction to the bands, 3 runs: 1 to 2 s each on 4 vCPUs (AMD EPYC), summing to 4 s.", "HSE06+SOC single point with band energies, 3 runs (21 atoms, 20 k-points, light settings): from 58 s to 75 s (both of those: bands at 9 k-points) on 32 vCPUs (AMD EPYC), summing to 3.3 min.", "r²SCAN+SOC single point with band energies, 18 runs (21 atoms, 60 k-points): from 47 s to 5.6 min (both of those: bands at 87 k-points) on 16 vCPUs (Intel Xeon), summing to 40 min.", "BoltzTraP2, band interpolation and Boltzmann transport, 3 runs (21 atoms, 11 bands): from 27 s (891 irreducible k-points) to 38 s (1,759 irreducible k-points) on 4 vCPUs, summing to 95 s.", "BoltzTraP2, band interpolation and search for valleys (21 atoms, 11 bands, 198 irreducible k-points): 2 s on 4 vCPUs (AMD EPYC).", "Together these used 13 vCPU-hours."]}}